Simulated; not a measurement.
{"formula": "CePuH2Cl4", "space_group": "P-6m2", "property": "electric field gradients and quadrupole couplings", "method": {"name": "r²SCAN+rVV10", "program": "dft", "known_error": "In our tests on 74 crystals, none a known magnet or with a U, 83 quadrupole couplings lay typically 10% from the measured ones, but small ones can be far off, and in four salts with nearly degenerate d orbitals Fe's Mössbauer splittings were mostly 1.6 to 3 times too large."}, "notes": ["The gradients are for atoms at rest. Vzz is the tensor's principal value of largest size. A coupling is the size of eQVzz/h, for the isotope's tabulated quadrupole moment Q (Stone, IAEA, INDC(NDS)-0833, 2021). A site's number counts its element's sites in the structure's order.", "Spin–orbit coupling is left out, which can move the gradients at and beside Ce and Pu. In our tests it moved some heavy elements' by next to nothing, and Bi's in Bi₂Se₃ by over half.", "Our tests had no ²H.", "The remaining notes are on the crystal's structure and ground state.", "r²SCAN leaves the 4f electron of trivalent Ce at the Fermi level, which can make an insulator a metal. A partly filled 4f shell has several states in r²SCAN, and a calculation can end in one that is up to 0.1 eV per atom above the lowest.", "A partly filled 5f shell has several states in r²SCAN, and a calculation can end in one that is up to 0.1 eV per atom above the lowest, with another gap and another ranking of the magnetic orders.", "r²SCAN puts the filled 5f levels of plutonium too high and the empty ones too low, so the real gap may be much wider than r²SCAN's, as it was by 1.5 to 2 eV in our tests of three dioxides.", "r²SCAN+rVV10 can choose the wrong magnetic order, or give one to a crystal that really has none."], "caution": "Some of these results are doubtful; see the notes after them.", "structure": {"cell": {"a": 3.92, "c": 12.858}, "sites": [["Ce", "1a", 0, 0, 0], ["Pu", "1b", 0, 0, 0.5], ["H", "1c", "1/3", "2/3", 0], ["H", "1f", "2/3", "1/3", 0.5], ["Cl", "2h", "1/3", "2/3", 0.3637], ["Cl", "2i", "2/3", "1/3", 0.1392]], "relaxed_in": "r²SCAN+rVV10", "starting_structure": "a calculated one from the Open Quantum Materials Database"}, "values": {"sites": {"Ce": {"Vzz_1e21_V_per_m2": null}, "Pu": {"Vzz_1e21_V_per_m2": null}, "H1": {"Vzz_1e21_V_per_m2": -0.47, "asymmetry": 0.03, "isotope": "2H", "quadrupole_coupling_size_MHz": 0.033, "highest_NQR_line_MHz": 0.025}, "H2": {"Vzz_1e21_V_per_m2": -0.49, "asymmetry": 0.05, "isotope": "2H", "quadrupole_coupling_size_MHz": 0.034, "highest_NQR_line_MHz": 0.026}, "Cl1": {"Vzz_1e21_V_per_m2": 0.52, "asymmetry": 0.19, "isotope": "35Cl", "quadrupole_coupling_size_MHz": 1.04, "highest_NQR_line_MHz": 0.521}, "Cl2": {"Vzz_1e21_V_per_m2": 0.176, "asymmetry": 0.13, "isotope": "35Cl", "quadrupole_coupling_size_MHz": 0.348, "highest_NQR_line_MHz": 0.175}}}, "ground_state": {"method": "r²SCAN+rVV10", "program": "dft", "energy_above_hull_meV_per_atom": 22, "magnetic_order": "antiferromagnetic"}, "notes_on_the_results": {"notes": ["In 10²¹ V/m², Vzz comes out as +11.9 (asymmetry 0.09) at Ce and +18.3 (asymmetry 0.84) at Pu. That isn't given as a value, since the f shell may be partly filled, and this calculation can't be relied on for which of its orbitals are filled.", "By Löwdin's projections, Cl1's p orbital along the axis of Vzz holds 1.77 electrons, and the two across it 1.78 each on average; Cl2's p orbital along the axis of Vzz holds 1.79 electrons, and the two across it 1.79 each on average. These counts move charge from anions to cations, so they compare only between sites with like neighbours, and to about 0.03 electron. In our tests an imbalance of under 0.2 electron followed the gradient poorly.", "The gradients are those of the magnetic state, whose order, uneven filling of the orbitals or slight distortion can give a site a gradient or an asymmetry that the structure's symmetry forbids. Where it makes a site's atoms differ, the largest is given. Vzz runs from +0.40 to +0.52 at Cl1 and from +0.156 to +0.176 at Cl2. An NQR line leaves out the hyperfine field of that order, which would split it.", "Where the asymmetry is near 1, Vzz's sign and axis say little.", "The remaining notes are on the crystal's structure and ground state.", "The ground state's moments on plutonium are the spins alone, without the orbital moments that spin–orbit coupling brings. The real moments on plutonium, and their order, may be quite different, or they may vanish.", "A distortion to a lower symmetry strains the crystal by up to 0.2% and shifts atoms by up to 0.02 Å, which is averaged out in the structure that is given."]}, "run_times": {"this_property": ["r²SCAN+rVV10 single point with electric field gradients (16 atoms, 200 k-points, spin-polarised): 31 min on 16 vCPUs (Intel Xeon).", "r²SCAN+rVV10 single point (16 atoms, 200 k-points, spin-polarised): 27 min on 16 vCPUs (Intel Xeon).", "Together these used 15 vCPU-hours."]}}